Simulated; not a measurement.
{"material": "amorphous SiO₂/largely crystalline HfO₂ with an oxide layer of Mo, at 10.9×10¹⁴ cations/cm²", "family": "thinner and thicker dipole layers between amorphous silica and largely crystalline hafnia", "design": {"dopant": "Mo", "codopant": null, "share": 50, "cations": 12}, "added_cations_1e14_per_cm2": {"Mo": 10.88}, "method": "Learned potentials made this structure. NEP89 quenched the two films, and PET-MAD relaxed them, and then, with every mass set to 25 u, melted the middle of the stack at 5000 K, held it at 3200 K for 4.5 ps, cooled it to 1400 K in 9 ps and then to 100 K, and relaxed it. r²SCAN at 500 eV (PAW, Γ point, dipole correction) then relaxed it for up to 12 steps, towards 0.12 eV/Å. Atoms tagged 0 stayed where the potentials put them, and those tagged 2 moved as one body. The undoped stacks' and crystalline oxides' values were calculated beforehand in the DFT code, with the same PAW files. A threshold shift is the vacuum step of a blank, which is the same stack with a layer of HfO₂, less this stack's. The blank's layer has as many cations as this one. What HSE06 adds to the blank is taken from a blank with eight. No cell was tested for whether bonds still join the silica to the hafnia.", "check_against_measurements": "At this dose the method failed its check. With La, Al and Y, mean shifts from the blank were 0.37 V off, where predicting no shift gives 0.29, though the three came out in the measured order. From the stack with no layer, which wasn't the check's zero, they were 0.20 V off. The measured values were interpolated or scaled from other doses, and the other elements and quantities are unchecked at this one. No measured shift was compared for Mo.", "limits": "There is no silicon channel, gate metal or fixed charge, and the layer was put at the interface by hand. The potentials have no explicit long-range electrostatics. PET-MAD's energies favour large dipoles more than r²SCAN's do, so it probably exaggerates differences between layers. The slab's free faces can set its gap. The melt's height is fixed by an assumed volume for each oxide, which the added thickness mostly repeats.", "note": "This is one small glass. Its step scatters from glass to glass by 0.6 to 1.2 V, depending on the layer, so only the mean of many is a prediction. A state's shares are as the DFT code divides it among the atoms, and another division would give other shares.", "zero_of_the_shifts": "The blank only adds HfO₂ to HfO₂, which should shift nothing, yet its vacuum step lies 0.41 ± 0.05 V from that of the stack with no layer, for an unknown cause. So the zero of these shifts is unsure by about that much, and those from the blank were mostly more negative than the measured ones.", "threshold_shift_of_all_cells_V": {"mean": -0.455, "standard_error": 0.092, "cells": 126, "mean_from_the_stack_with_no_layer": -0.041}, "r2SCAN": {"vacuum_step_hafnia_less_silica_eV": -1.123, "slab_gap_eV": 1.951, "highest_filled_state_shares": {"Si": 0.0, "O": 0.96, "Hf": 0.03, "Mo": 0.01}, "lowest_empty_state_shares": {"Si": 0.01, "O": 0.38, "Hf": 0.0, "Mo": 0.61}, "threshold_shift_V": -0.381, "largest_force_left_eV_per_angstrom": 0.665, "dopants": {"Mo": {"effective_coordination_number": 4.07, "oxygen_bond_angstrom": 1.794, "share_of_its_oxygens_on_Si": 0.17, "share_of_its_oxygens_on_Hf": 0.34}}, "Si_O_Si_bridges": 44, "oxygens_on_one_Si": 8, "O_O_bonds": 0}, "structure_from_the_learned_potentials": {"cell_angstrom": [10.5, 10.5, 33.0], "elements": "Si O Si O O O O O O Si O O Si O O O Si O O O Si O O O Si O O O O O Si O Si Si Si Si Si Si O O O O O Si Si O O O Si O O Si O Si Si O O Si O Si O O O O Si O O O O O Si O O Hf O O O O O O O O Hf Hf O Hf O O Hf O O O O O O O O O Hf Hf Hf Hf Hf Hf Hf O Hf O O O O O Hf Hf Hf Hf O O O Hf O O O Hf O O O Hf O O O O O Hf Hf O O O O Hf O Hf O O Mo Mo O O O O O O O O O O O O Mo O O O O O O Mo O O O Mo O O O Mo O O Mo Mo O O O Mo O O O O Mo O O O Mo Mo", "tags": "001010011000010001111111000001010000111000110110110101100110010001101110211221221112112121212112221212111221111211212211222211222212122112121221111111111111111111111111111111111111111111111111", "positions_angstrom": [[4.132, 8.754, 5.965], [2.688, 8.373, 5.263], [9.714, 9.196, 12.64], [7.721, 10.191, 6.326], [6.214, 7.793, 14.148], [3.812, 10.216, 6.572], [1.936, 1.716, 6.083], [4.312, 2.848, 10.23], [4.828, 10.314, 13.906], [5.612, 3.394, 6.676], [0.353, 2.418, 8.173], [10.269, 0.332, 6.679], [8.254, 7.881, 8.5], [9.464, 2.508, 10.373], [8.756, 3.938, 7.935], [3.432, 5.638, 8.383], [9.342, 2.672, 8.766], [2.093, 1.731, 10.72], [3.02, 8.532, 11.788], [6.754, 3.4, 10.858], [4.101, 8.904, 10.613], [5.584, 5.496, 10.004], [8.161, 1.983, 12.554], [1.658, 6.662, 10.333], [0.407, 1.832, 6.634], [3.043, 1.366, 8.352], [9.001, 9.326, 8.483], [4.945, 4.82, 6.253], [0.233, 7.231, 5.584], [0.422, 8.299, 12.055], [9.237, 6.753, 6.023], [3.576, 8.093, 9.345], [8.638, 3.799, 6.308], [2.546, 6.866, 9.008], [3.883, 5.871, 6.828], [1.753, 7.31, 6.11], [1.777, 7.475, 11.779], [6.827, 2.875, 12.403], [4.168, 0.034, 10.377], [9.83, 2.774, 5.807], [2.514, 5.866, 5.933], [5.71, 3.415, 8.281], [2.014, 6.333, 12.884], [1.876, 2.205, 12.251], [7.04, 8.724, 6.107], [10.054, 0.485, 16.628], [0.322, 1.927, 12.576], [8.46, 1.379, 8.288], [5.563, 3.837, 9.84], [9.456, 10.444, 11.616], [4.424, 7.41, 6.853], [7.507, 7.019, 13.386], [5.634, 8.903, 5.302], [6.382, 6.781, 10.667], [9.483, 1.582, 11.734], [9.16, 6.843, 7.646], [8.917, 5.226, 5.595], [3.469, 1.475, 9.907], [7.753, 7.217, 9.876], [3.354, 1.25, 6.784], [6.888, 8.104, 7.628], [8.433, 8.212, 12.808], [7.098, 3.296, 6.011], [4.581, 2.198, 6.272], [8.854, 0.055, 7.438], [2.916, 1.289, 13.099], [5.516, 1.927, 12.594], [1.863, 7.658, 7.73], [6.867, 6.27, 12.12], [5.536, 8.169, 10.911], [4.424, 1.387, 13.621], [8.114, 7.74, 5.36], [9.292, 1.688, 27.683], [6.881, 1.729, 22.336], [1.457, 6.143, 15.383], [6.483, 1.685, 27.733], [9.292, 5.19, 27.681], [5.763, 6.964, 22.105], [1.553, 3.436, 25.921], [4.048, 8.686, 27.684], [5.567, 10.303, 22.13], [2.974, 1.825, 24.051], [1.694, 8.6, 22.506], [0.087, 10.435, 27.31], [10.136, 9.383, 19.104], [4.312, 3.469, 23.661], [4.043, 1.693, 27.679], [5.39, 5.427, 23.933], [7.92, 1.687, 26.21], [8.231, 1.693, 24.074], [4.084, 6.936, 25.724], [4.485, 3.798, 19.426], [9.298, 8.688, 27.684], [2.54, 10.453, 22.541], [9.112, 3.548, 18.982], [4.04, 5.19, 27.685], [6.482, 5.186, 27.734], [4.077, 3.443, 25.724], [6.988, 5.162, 22.258], [5.337, 6.937, 27.31], [6.89, 8.777, 22.356], [2.671, 5.188, 26.208], [9.621, 3.33, 23.537], [9.627, 6.899, 23.67], [1.678, 5.15, 22.309], [6.803, 3.437, 25.92], [0.09, 6.937, 27.305], [0.526, 3.51, 22.01], [7.82, 5.364, 17.202], [5.746, 3.615, 22.249], [0.261, 8.61, 24.036], [9.329, 3.436, 25.726], [9.605, 8.005, 20.534], [1.84, 1.883, 22.105], [7.92, 5.187, 26.21], [4.221, 0.011, 23.634], [9.332, 10.435, 25.726], [1.233, 5.187, 27.731], [8.118, 8.684, 24.035], [9.541, 10.347, 23.555], [1.232, 1.686, 27.737], [6.489, 8.688, 27.735], [6.806, 10.436, 25.918], [5.332, 3.437, 27.308], [7.628, 8.659, 20.196], [2.363, 3.694, 15.331], [6.808, 6.938, 25.923], [5.34, 10.435, 27.308], [1.556, 10.437, 25.922], [4.082, 10.434, 25.727], [3.015, 8.528, 24.118], [9.332, 6.938, 25.724], [0.209, 5.182, 23.8], [2.675, 8.688, 26.21], [2.669, 1.687, 26.211], [4.479, 1.759, 17.628], [3.178, 6.937, 22.24], [1.559, 6.939, 25.916], [7.602, 10.178, 14.929], [0.083, 3.436, 27.31], [0.607, 5.143, 17.76], [7.924, 8.687, 26.211], [1.239, 8.685, 27.733], [6.393, 1.928, 20.284], [2.106, 4.779, 18.457], [4.422, 6.956, 23.584], [5.45, 1.69, 23.8], [5.684, 10.222, 18.979], [1.56, 7.815, 18.408], [3.133, 5.929, 17.484], [3.052, 8.48, 16.139], [8.391, 7.095, 22.029], [5.798, 7.516, 18.46], [2.303, 3.036, 17.944], [2.924, 5.268, 24.062], [9.538, 6.396, 19.372], [3.022, 3.57, 22.136], [0.499, 6.924, 21.907], [3.176, 2.314, 16.327], [6.812, 3.991, 13.547], [5.582, 9.324, 16.541], [5.584, 4.616, 15.916], [8.146, 5.263, 23.992], [10.002, 9.738, 14.15], [2.168, 0.002, 18.149], [6.045, 9.422, 14.914], [0.231, 1.494, 23.42], [2.237, 3.732, 12.654], [2.258, 1.018, 15.87], [7.188, 4.503, 15.371], [3.594, 1.497, 20.578], [0.19, 8.311, 16.28], [4.546, 2.17, 15.024], [9.487, 9.569, 15.983], [2.212, 8.958, 20.522], [5.402, 8.528, 23.915], [4.799, 2.122, 19.47], [1.551, 4.903, 14.039], [7.88, 3.04, 15.865], [1.959, 5.155, 20.183], [10.44, 4.52, 13.878], [6.713, 8.924, 18.555], [10.404, 9.471, 21.788], [0.996, 1.14, 20.41], [8.125, 9.024, 17.211], [7.166, 5.189, 20.19], [1.27, 10.097, 19.511], [8.099, 6.095, 14.54], [8.067, 0.016, 22.167], [8.225, 3.399, 22.128], [8.396, 5.065, 18.87], [1.957, 7.389, 16.792]]}, "structure_after_r2SCAN": {"cell_angstrom": [10.5, 10.5, 33.0], "elements": "Si O Si O O O O O O Si O O Si O O O Si O O O Si O O O Si O O O O O Si O Si Si Si Si Si Si O O O O O Si Si O O O Si O O Si O Si Si O O Si O Si O O O O Si O O O O O Si O O Hf O O O O O O O O Hf Hf O Hf O O Hf O O O O O O O O O Hf Hf Hf Hf Hf Hf Hf O Hf O O O O O Hf Hf Hf Hf O O O Hf O O O Hf O O O Hf O O O O O Hf Hf O O O O Hf O Hf O O Mo Mo O O O O O O O O O O O O Mo O O O O O O Mo O O O Mo O O O Mo O O Mo Mo O O O Mo O O O O Mo O O O Mo Mo", "tags": "001010011000010001111111000001010000111000110110110101100110010001101110211221221112112121212112221212111221111211212211222211222212122112121221111111111111111111111111111111111111111111111111", "positions_angstrom": [[4.132, 8.754, 5.965], [2.688, 8.373, 5.263], [9.669, 9.256, 12.573], [7.721, 10.191, 6.326], [6.27, 7.729, 14.239], [3.812, 10.216, 6.572], [1.936, 1.716, 6.083], [4.302, 2.871, 10.215], [4.802, 10.215, 13.845], [5.612, 3.394, 6.676], [0.353, 2.418, 8.173], [10.269, 0.332, 6.679], [8.254, 7.881, 8.5], [9.446, 2.548, 10.373], [8.756, 3.938, 7.935], [3.432, 5.638, 8.383], [9.342, 2.672, 8.766], [2.115, 1.769, 10.768], [2.988, 8.528, 11.774], [6.724, 3.451, 10.887], [4.082, 8.908, 10.616], [5.573, 5.521, 9.992], [8.18, 2.103, 12.594], [1.626, 6.678, 10.305], [0.407, 1.832, 6.634], [3.043, 1.366, 8.352], [9.001, 9.326, 8.483], [4.945, 4.82, 6.253], [0.233, 7.231, 5.584], [0.369, 8.411, 11.907], [9.237, 6.753, 6.023], [3.587, 8.079, 9.346], [8.638, 3.799, 6.308], [2.546, 6.866, 9.008], [3.883, 5.871, 6.828], [1.753, 7.31, 6.11], [1.702, 7.523, 11.727], [6.778, 2.877, 12.414], [4.136, 0.038, 10.381], [9.83, 2.774, 5.807], [2.514, 5.866, 5.933], [5.71, 3.415, 8.281], [1.803, 6.387, 12.844], [1.878, 2.27, 12.296], [7.04, 8.724, 6.107], [10.306, 0.76, 16.385], [0.319, 1.939, 12.569], [8.46, 1.379, 8.288], [5.552, 3.86, 9.834], [9.33, 10.507, 11.58], [4.424, 7.41, 6.853], [7.523, 6.994, 13.392], [5.634, 8.903, 5.302], [6.37, 6.801, 10.665], [9.462, 1.64, 11.742], [9.16, 6.843, 7.646], [8.917, 5.226, 5.595], [3.459, 1.494, 9.913], [7.746, 7.231, 9.882], [3.354, 1.25, 6.784], [6.888, 8.104, 7.628], [8.453, 8.206, 12.85], [7.098, 3.296, 6.011], [4.581, 2.198, 6.272], [8.854, 0.055, 7.438], [2.935, 1.38, 13.174], [5.541, 1.807, 12.473], [1.863, 7.658, 7.73], [6.851, 6.288, 12.12], [5.524, 8.188, 10.926], [4.481, 1.308, 13.568], [8.114, 7.74, 5.36], [9.877, 2.148, 27.653], [7.438, 2.182, 22.348], [1.736, 6.481, 15.376], [7.068, 2.145, 27.703], [9.878, 5.65, 27.65], [6.263, 7.427, 22.121], [2.138, 3.896, 25.891], [4.633, 9.146, 27.654], [6.078, 10.716, 22.12], [3.525, 2.263, 24.006], [2.223, 9.041, 22.426], [0.672, 10.894, 27.28], [10.423, 9.936, 19.132], [4.876, 3.919, 23.632], [4.628, 2.152, 27.649], [5.952, 5.85, 23.899], [8.505, 2.147, 26.18], [8.797, 2.174, 24.047], [4.669, 7.396, 25.694], [5.286, 4.096, 19.373], [9.884, 9.148, 27.654], [3.057, 10.882, 22.479], [9.422, 4.136, 18.976], [4.625, 5.65, 27.654], [7.067, 5.646, 27.704], [4.663, 3.903, 25.694], [7.49, 5.617, 22.292], [5.922, 7.397, 27.28], [7.419, 9.225, 22.381], [3.257, 5.648, 26.178], [10.175, 3.8, 23.507], [10.165, 7.359, 23.623], [2.235, 5.618, 22.289], [7.388, 3.897, 25.89], [0.675, 7.397, 27.275], [1.076, 3.978, 21.991], [7.812, 5.467, 17.094], [6.296, 4.025, 22.216], [0.84, 9.049, 23.974], [9.914, 3.896, 25.696], [10.117, 8.369, 20.431], [2.388, 2.347, 22.081], [8.505, 5.647, 26.18], [4.746, 0.438, 23.6], [9.917, 10.895, 25.696], [1.818, 5.647, 27.701], [8.7, 9.101, 24.012], [10.102, 10.79, 23.516], [1.818, 2.146, 27.707], [7.074, 9.148, 27.705], [7.391, 10.896, 25.888], [5.918, 3.897, 27.278], [8.076, 9.153, 20.266], [3.036, 4.197, 15.239], [7.393, 7.398, 25.893], [5.925, 10.895, 27.278], [2.141, 10.897, 25.892], [4.668, 10.894, 25.697], [3.575, 8.987, 24.063], [9.918, 7.398, 25.694], [0.782, 5.665, 23.776], [3.26, 9.148, 26.18], [3.254, 2.147, 26.18], [4.939, 2.025, 17.638], [3.683, 7.402, 22.215], [2.144, 7.399, 25.886], [7.63, 10.178, 14.866], [0.668, 3.896, 27.28], [0.979, 5.528, 17.824], [8.51, 9.147, 26.181], [1.825, 9.145, 27.703], [6.974, 2.151, 20.272], [2.554, 5.355, 18.421], [4.954, 7.413, 23.562], [5.999, 2.122, 23.786], [5.902, 10.454, 19.025], [1.535, 8.168, 18.391], [3.427, 6.598, 17.436], [2.859, 9.054, 16.08], [8.912, 7.501, 21.967], [6.367, 7.749, 18.576], [3.047, 3.71, 17.915], [3.516, 5.76, 24.032], [9.553, 6.994, 19.05], [3.566, 4.042, 22.129], [0.997, 7.349, 21.8], [3.827, 2.781, 16.327], [6.648, 3.94, 13.616], [5.602, 9.326, 16.514], [5.613, 4.32, 16.094], [8.718, 5.721, 23.978], [10.038, 9.876, 14.032], [2.426, 0.441, 18.105], [6.062, 9.409, 14.898], [0.774, 1.945, 23.381], [2.185, 3.807, 12.69], [2.575, 1.734, 16.066], [7.206, 4.453, 15.411], [4.122, 1.97, 20.618], [0.096, 8.492, 16.235], [4.876, 2.077, 14.93], [9.555, 9.876, 15.866], [2.564, 9.382, 20.399], [5.949, 8.976, 23.941], [5.381, 2.412, 19.481], [1.761, 5.025, 14.172], [8.058, 3.063, 15.793], [2.537, 5.646, 20.17], [10.736, 4.402, 14.493], [7.09, 9.269, 18.687], [10.861, 9.874, 21.736], [1.46, 1.66, 20.408], [8.27, 9.573, 17.247], [7.469, 5.623, 20.213], [1.582, 10.6, 19.51], [8.117, 5.969, 14.461], [8.581, 0.462, 22.207], [8.766, 3.879, 22.112], [8.512, 5.526, 18.765], [1.961, 7.805, 16.745]]}, "run_times": ["melt and quench of 2 cells with the learned potential PET-MAD, 64 runs (192 atoms): 2,609 to 7,186 s each on 4 vCPUs (AMD EPYC, Intel Xeon).", "r²SCAN relaxation, 127 runs (192 atoms): 134 to 1,825 s each on 16 vCPUs (AMD EPYC, Intel Xeon).", "HSE06 single point, 4 runs (192 atoms): 673 to 874 s each on 16 vCPUs (AMD EPYC)."]}